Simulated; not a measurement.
{"material": "amorphous SiO₂/largely crystalline HfO₂ with an oxide layer of In, at 10.9×10¹⁴ cations/cm²", "family": "thinner and thicker dipole layers between amorphous silica and largely crystalline hafnia", "design": {"dopant": "In", "codopant": null, "share": 50, "cations": 12}, "added_cations_1e14_per_cm2": {"In": 10.88}, "method": "Learned potentials made this structure. NEP89 quenched the two films, and PET-MAD relaxed them, and then, with every mass set to 25 u, melted the middle of the stack at 5000 K, held it at 3200 K for 4.5 ps, cooled it to 1400 K in 9 ps and then to 100 K, and relaxed it. r²SCAN at 500 eV (PAW, Γ point, dipole correction) then relaxed it for up to 12 steps, towards 0.12 eV/Å. Atoms tagged 0 stayed where the potentials put them, and those tagged 2 moved as one body. The undoped stacks' and crystalline oxides' values were calculated beforehand in the DFT code, with the same PAW files. A threshold shift is the vacuum step of a blank, which is the same stack with a layer of HfO₂, less this stack's. The blank's layer has as many cations as this one. What HSE06 adds to the blank is taken from a blank with eight. No cell was tested for whether bonds still join the silica to the hafnia.", "check_against_measurements": "At this dose the method failed its check. With La, Al and Y, mean shifts from the blank were 0.37 V off, where predicting no shift gives 0.29, though the three came out in the measured order. From the stack with no layer, which wasn't the check's zero, they were 0.20 V off. The measured values were interpolated or scaled from other doses, and the other elements and quantities are unchecked at this one. No measured shift was compared for In.", "limits": "There is no silicon channel, gate metal or fixed charge, and the layer was put at the interface by hand. The potentials have no explicit long-range electrostatics. PET-MAD's energies favour large dipoles more than r²SCAN's do, so it probably exaggerates differences between layers. The slab's free faces can set its gap. The melt's height is fixed by an assumed volume for each oxide, which the added thickness mostly repeats.", "note": "This is one small glass. Its step scatters from glass to glass by 0.6 to 1.2 V, depending on the layer, so only the mean of many is a prediction. A state's shares are as the DFT code divides it among the atoms, and another division would give other shares.", "zero_of_the_shifts": "The blank only adds HfO₂ to HfO₂, which should shift nothing, yet its vacuum step lies 0.41 ± 0.05 V from that of the stack with no layer, for an unknown cause. So the zero of these shifts is unsure by about that much, and those from the blank were mostly more negative than the measured ones. This layer's mean shift is negative from the blank and positive from the stack with no layer, so the calculation doesn't show which way it moves a threshold.", "threshold_shift_of_all_cells_V": {"mean": -0.212, "standard_error": 0.07, "cells": 126, "mean_from_the_stack_with_no_layer": 0.197}, "r2SCAN": {"vacuum_step_hafnia_less_silica_eV": -1.492, "slab_gap_eV": 2.344, "highest_filled_state_shares": {"Si": 0.06, "O": 0.94, "Hf": 0.0, "In": 0.0}, "lowest_empty_state_shares": {"Si": 0.04, "O": 0.57, "Hf": 0.02, "In": 0.38}, "threshold_shift_V": -1.069, "largest_force_left_eV_per_angstrom": 0.087, "dopants": {"In": {"effective_coordination_number": 4.75, "oxygen_bond_angstrom": 2.126, "share_of_its_oxygens_on_Si": 0.41, "share_of_its_oxygens_on_Hf": 0.41}}, "Si_O_Si_bridges": 40, "oxygens_on_one_Si": 15, "O_O_bonds": 0}, "structure_from_the_learned_potentials": {"cell_angstrom": [10.5, 10.5, 30.0], "elements": "Si O O O O O Si Si Si O O Si O O O O Si O Si O O Si Si O O O Si O O Si O O Si Si O Si O Si O O Si Si Si O O O O O Si O O O O O O O O O Si O O O Si O Si O Si O O O Si O Hf Hf Hf O O O O O O O O O O O O Hf Hf Hf O O Hf Hf Hf O Hf Hf O Hf Hf O O O O O Hf O O O Hf Hf O Hf O O O Hf O Hf O O O O O O O O Hf O O O O O O Hf Hf Hf O Hf O O O O In In O In In In O O In O O O O O O O In In O O In O O O In In O O In O", "tags": "111000101110100101011000000101000111100011001001010100101011011010010101222211222112211111121122212121211122111121112212211112222212212122211122111111111111111111111111111111", "positions_angstrom": [[7.94, 4.545, 10.893], [8.966, 5.213, 9.799], [3.435, 0.13, 8.57], [1.648, 9.165, 5.528], [3.771, 7.743, 5.151], [7.476, 1.032, 5.792], [7.201, 4.049, 16.915], [8.667, 5.42, 8.205], [6.175, 6.276, 12.745], [6.167, 5.169, 16.296], [6.628, 4.233, 10.016], [5.131, 8.196, 5.938], [8.771, 10.318, 11.976], [7.151, 5.95, 8.085], [3.136, 3.356, 7.094], [7.951, 9.88, 15.305], [9.757, 3.975, 6.182], [6.691, 6.802, 14.218], [4.71, 3.02, 7.066], [4.067, 4.653, 10.306], [1.75, 4.313, 9.313], [0.182, 9.459, 6.144], [2.316, 7.725, 5.847], [6.136, 0.165, 7.814], [9.752, 8.157, 5.807], [8.655, 4.036, 7.371], [6.038, 0.501, 6.254], [0.563, 8.667, 11.726], [9.465, 2.635, 5.377], [2.492, 4.844, 10.668], [4.958, 1.707, 6.128], [1.26, 6.576, 5.428], [10.224, 6.617, 5.992], [1.839, 7.667, 12.03], [0.62, 0.546, 12.812], [5.205, 3.498, 10.068], [1.097, 9.679, 15.379], [5.891, 5.716, 7.096], [1.317, 1.88, 8.395], [0.708, 3.971, 6.899], [4.884, 10.216, 8.76], [9.573, 3.149, 15.082], [0.189, 0.71, 8.554], [9.818, 6.382, 7.564], [9.63, 7.475, 17.52], [0.458, 9.828, 7.72], [9.933, 0.17, 5.429], [5.226, 2.443, 11.281], [9.016, 1.282, 6.145], [7.47, 5.646, 12.016], [6.062, 6.858, 5.922], [0.067, 0.327, 10.128], [9.345, 1.273, 7.766], [4.539, 5.926, 7.987], [3.837, 7.596, 9.811], [2.402, 7.455, 7.457], [8.541, 3.218, 11.58], [9.585, 5.311, 5.254], [10.345, 10.183, 11.624], [2.304, 3.978, 12.031], [4.741, 8.423, 7.508], [3.2, 8.72, 11.95], [5.928, 6.649, 15.639], [5.104, 2.772, 8.61], [4.544, 8.407, 11.017], [5.697, 9.625, 5.431], [1.774, 3.389, 7.964], [1.971, 6.374, 11.023], [5.662, 4.224, 6.496], [8.877, 1.898, 14.291], [3.788, 7.325, 8.264], [5.342, 9.6, 10.219], [4.422, 4.451, 24.41], [7.922, 9.704, 24.428], [6.172, 1.787, 23.313], [7.922, 0.672, 23.035], [2.727, 7.336, 21.205], [9.654, 2.05, 21.168], [6.173, 8.409, 24.797], [4.423, 3.198, 22.825], [7.926, 8.453, 22.842], [1.01, 7.142, 19.355], [7.965, 9.77, 19.159], [6.17, 5.598, 24.842], [6.168, 0.352, 24.849], [6.14, 1.675, 13.751], [6.216, 4.523, 20.88], [2.733, 6.021, 18.819], [4.34, 8.609, 20.726], [6.132, 5.942, 19.5], [6.135, 7.244, 21.193], [4.422, 0.671, 23.028], [9.717, 6.199, 19.274], [0.77, 3.499, 20.653], [4.421, 9.705, 24.425], [0.921, 0.672, 23.028], [0.922, 4.452, 24.415], [7.9, 3.221, 20.687], [4.424, 8.451, 22.841], [6.201, 0.613, 19.357], [7.92, 4.451, 24.413], [0.79, 2.018, 19.218], [2.672, 0.355, 24.846], [7.965, 1.81, 19.197], [6.169, 10.37, 17.433], [9.456, 4.592, 20.687], [2.673, 7.041, 23.322], [9.668, 3.159, 24.788], [4.2, 9.883, 19.005], [6.113, 9.749, 20.837], [4.387, 3.42, 20.662], [1.067, 8.651, 20.771], [9.675, 8.411, 24.798], [7.914, 8.544, 20.767], [4.615, 4.611, 18.853], [7.817, 7.067, 19.322], [7.922, 5.926, 23.03], [9.671, 1.79, 23.317], [3.669, 3.796, 14.907], [9.673, 7.042, 23.323], [2.674, 5.6, 24.843], [1.145, 9.946, 19.073], [9.759, 9.774, 20.881], [9.666, 7.275, 21.118], [2.645, 2.109, 21.105], [2.673, 3.16, 24.78], [0.917, 3.199, 22.831], [9.673, 0.354, 24.849], [2.672, 1.788, 23.311], [7.921, 3.199, 22.828], [6.252, 2.706, 16.793], [9.672, 5.6, 24.843], [0.923, 5.924, 23.029], [2.584, 4.562, 20.426], [0.922, 8.45, 22.841], [9.687, 0.57, 19.356], [0.922, 9.706, 24.424], [6.172, 7.042, 23.321], [6.171, 3.157, 24.782], [2.724, 0.844, 19.44], [4.501, 7.157, 19.181], [4.378, 9.99, 15.365], [4.423, 5.924, 23.024], [2.672, 8.412, 24.795], [0.829, 8.702, 17.284], [1.238, 3.232, 17.41], [5.589, 7.556, 11.892], [2.701, 10.197, 14.184], [4.544, 2.947, 13.162], [9.833, 0.252, 15.255], [6.337, 7.698, 16.824], [2.648, 7.766, 17.482], [6.239, 0.621, 15.503], [4.576, 1.913, 19.36], [8.512, 4.032, 15.947], [4.958, 5.218, 12.991], [2.594, 4.859, 17.175], [1.92, 7.114, 13.549], [2.715, 9.894, 21.03], [9.754, 10.317, 17.383], [8.038, 8.904, 17.188], [7.761, 1.554, 12.464], [2.856, 1.924, 17.518], [4.353, 6.922, 15.484], [3.208, 5.7, 14.272], [7.548, 4.552, 18.448], [10.45, 2.283, 16.17], [0.519, 4.66, 18.782], [1.212, 2.553, 12.992], [4.238, 3.456, 16.957], [0.12, 3.901, 14.124], [2.979, 1.561, 13.459], [4.43, 8.81, 17.111], [6.245, 1.998, 21.192]]}, "structure_after_r2SCAN": {"cell_angstrom": [10.5, 10.5, 30.0], "elements": "Si O O O O O Si Si Si O O Si O O O O Si O Si O O Si Si O O O Si O O Si O O Si Si O Si O Si O O Si Si Si O O O O O Si O O O O O O O O O Si O O O Si O Si O Si O O O Si O Hf Hf Hf O O O O O O O O O O O O Hf Hf Hf O O Hf Hf Hf O Hf Hf O Hf Hf O O O O O Hf O O O Hf Hf O Hf O O O Hf O Hf O O O O O O O O Hf O O O O O O Hf Hf Hf O Hf O O O O In In O In In In O O In O O O O O O O In In O O In O O O In In O O In O", "tags": "111000101110100101011000000101000111100011001001010100101011011010010101222211222112211111121122212121211122111121112212211112222212212122211122111111111111111111111111111111", "positions_angstrom": [[7.975, 4.466, 10.818], [9.008, 5.191, 9.778], [3.442, 0.122, 8.588], [1.648, 9.165, 5.528], [3.771, 7.743, 5.151], [7.476, 1.032, 5.792], [7.301, 3.861, 16.668], [8.667, 5.42, 8.205], [6.218, 6.179, 12.653], [6.296, 4.986, 16.028], [6.638, 4.294, 9.938], [5.131, 8.196, 5.938], [8.648, 10.138, 11.729], [7.151, 5.95, 8.085], [3.136, 3.356, 7.094], [8.063, 9.683, 14.924], [9.757, 3.975, 6.182], [6.796, 6.762, 14.074], [4.71, 3.02, 7.066], [4.095, 4.654, 10.292], [1.765, 4.304, 9.31], [0.182, 9.459, 6.144], [2.316, 7.725, 5.847], [6.136, 0.165, 7.814], [9.752, 8.157, 5.807], [8.655, 4.036, 7.371], [6.038, 0.501, 6.254], [0.598, 8.639, 11.733], [9.465, 2.635, 5.377], [2.522, 4.823, 10.652], [4.958, 1.707, 6.128], [1.26, 6.576, 5.428], [10.224, 6.617, 5.992], [1.839, 7.591, 12.044], [0.316, 0.55, 12.768], [5.245, 3.53, 10.019], [1.203, 9.566, 15.007], [5.891, 5.716, 7.096], [1.317, 1.88, 8.395], [0.708, 3.971, 6.899], [4.888, 10.192, 8.754], [9.517, 3.041, 14.701], [0.189, 0.71, 8.554], [9.818, 6.382, 7.564], [9.744, 7.384, 17.17], [0.458, 9.828, 7.72], [9.933, 0.17, 5.429], [5.338, 2.412, 11.163], [9.016, 1.282, 6.145], [7.528, 5.51, 11.989], [6.062, 6.858, 5.922], [0.107, 0.306, 10.117], [9.345, 1.273, 7.766], [4.539, 5.926, 7.987], [3.803, 7.597, 9.808], [2.402, 7.455, 7.457], [8.52, 3.056, 11.353], [9.585, 5.311, 5.254], [10.25, 10.09, 11.542], [2.37, 3.926, 11.999], [4.741, 8.423, 7.508], [3.237, 8.651, 11.99], [6.057, 6.498, 15.475], [5.104, 2.772, 8.61], [4.569, 8.358, 11.003], [5.697, 9.625, 5.431], [1.774, 3.389, 7.964], [1.974, 6.339, 10.997], [5.662, 4.224, 6.496], [8.614, 1.82, 14.127], [3.788, 7.325, 8.264], [5.35, 9.567, 10.213], [4.506, 4.344, 23.991], [8.006, 9.596, 24.009], [6.256, 1.679, 22.894], [8.006, 0.564, 22.617], [2.836, 7.226, 20.782], [9.733, 1.939, 20.739], [6.258, 8.302, 24.379], [4.507, 3.09, 22.406], [8.01, 8.345, 22.424], [1.102, 6.951, 19.002], [8.073, 9.666, 18.783], [6.254, 5.491, 24.424], [6.253, 0.245, 24.43], [6.007, 1.387, 13.443], [6.263, 4.439, 20.502], [2.837, 5.957, 18.407], [4.422, 8.531, 20.336], [6.216, 5.868, 19.117], [6.21, 7.151, 20.779], [4.506, 0.563, 22.609], [9.812, 6.063, 18.876], [0.832, 3.381, 20.236], [4.506, 9.598, 24.006], [1.006, 0.564, 22.61], [1.006, 4.345, 23.997], [7.967, 3.151, 20.264], [4.508, 8.343, 22.423], [6.294, 0.522, 18.97], [8.004, 4.343, 23.995], [0.876, 1.897, 18.797], [2.756, 0.248, 24.427], [8.051, 1.706, 18.797], [6.297, 10.208, 17.083], [9.555, 4.488, 20.331], [2.758, 6.933, 22.904], [9.752, 3.052, 24.37], [4.284, 9.809, 18.617], [6.204, 9.653, 20.433], [4.458, 3.322, 20.262], [1.142, 8.522, 20.364], [9.759, 8.304, 24.38], [8.02, 8.432, 20.365], [4.679, 4.54, 18.458], [7.928, 6.925, 18.962], [8.007, 5.819, 22.611], [9.755, 1.682, 22.898], [3.674, 3.555, 14.714], [9.758, 6.935, 22.905], [2.758, 5.492, 24.424], [1.22, 9.815, 18.675], [9.857, 9.668, 20.495], [9.765, 7.175, 20.717], [2.74, 1.994, 20.69], [2.757, 3.052, 24.362], [1.001, 3.091, 22.413], [9.757, 0.247, 24.431], [2.756, 1.681, 22.893], [8.006, 3.092, 22.409], [6.363, 2.531, 16.503], [9.756, 5.492, 24.425], [1.008, 5.816, 22.61], [2.633, 4.439, 19.978], [1.006, 8.342, 22.423], [9.769, 0.473, 18.979], [1.006, 9.598, 24.005], [6.257, 6.934, 22.903], [6.255, 3.05, 24.364], [2.786, 0.732, 19.037], [4.597, 7.093, 18.767], [4.515, 9.82, 15.075], [4.507, 5.817, 22.606], [2.756, 8.304, 24.377], [0.906, 8.633, 16.866], [1.285, 3.111, 16.961], [5.634, 7.458, 11.79], [2.87, 10.039, 13.915], [4.483, 2.786, 12.973], [9.906, 0.146, 14.821], [6.485, 7.495, 16.682], [2.696, 7.676, 17.151], [6.392, 0.468, 15.188], [4.654, 1.855, 18.904], [8.678, 3.886, 15.81], [5.004, 5.14, 12.956], [2.643, 4.785, 16.75], [1.963, 6.978, 13.531], [2.786, 9.786, 20.634], [9.838, 10.286, 16.977], [8.158, 8.79, 16.821], [7.65, 1.417, 12.188], [2.875, 1.772, 17.116], [4.477, 6.772, 15.373], [3.236, 5.536, 14.282], [7.619, 4.366, 18.201], [10.68, 2.175, 15.513], [0.49, 4.468, 18.322], [1.169, 2.473, 12.804], [4.33, 3.245, 16.719], [-0.129, 3.849, 13.615], [2.898, 1.374, 13.057], [4.538, 8.646, 16.803], [6.314, 1.906, 20.757]]}, "run_times": ["melt and quench of 2 cells with the learned potential PET-MAD, 64 runs (174 atoms): 3,226 to 5,689 s each on 4 vCPUs (AMD EPYC, Intel Xeon).", "r²SCAN relaxation, 127 runs (174 atoms): 132 to 1,174 s each on 16 vCPUs (AMD EPYC, Intel Xeon).", "HSE06 single point, 4 runs (174 atoms): 539 to 1,012 s each on 16 vCPUs (AMD EPYC, Intel Xeon)."]}